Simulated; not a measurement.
{"formula": "FeTe2", "space_group": "Pnnm", "property": "point defect", "of": {"defect": "F on Te's site"}, "method": {"name": "DD-RSH-CAM supercell at one k-point, with the atoms held where r²SCAN left them after a search in PBEsol, and corrected for its size", "program": "VASP 6.6.1, with our DFT code for the band gap and the permittivities, and pydefect 0.10.1 for the correction", "known_error": "Seventeen donors' levels were 0.19 eV from measured ones on average, but the six deeper than 0.1 eV were 0.4 off and the worst 1.7."}, "notes": ["Charges from +1 to −3 were calculated, in a supercell of 48 atoms whose images lie 10.5 Å apart. There, at one mean-value k-point, away from Γ, VASP relaxed 23 defect structures with PBEsol, and then, with r²SCAN, the best at each charge that the defect held. A relaxation stops, often at its first step in the second functional, once it is predicted to gain under 4 meV more in the first or 8 meV in the second, and that gain is counted. One that runs out of steps may have up to 50 meV left. The size correction (after Kumagai and Oba) uses a static permittivity of 21 to 32 by axis."], "caution": "Some of these results are doubtful; see the notes after them.", "structure": {"cell": {"a": 5.246, "b": 6.246, "c": 3.88}, "sites": [["Fe", "2a", 0, 0, 0], ["Te", "4g", 0.2241, 0.363, 0]], "relaxed_in": "r²SCAN", "starting_structure": "a calculated one from the Materials Project"}, "values": {"stable_charges": null, "transition_levels": null}, "ground_state": {"method": "r²SCAN", "program": "our DFT code", "energy_above_hull_meV_per_atom": 25, "magnetic_order": "none"}, "notes_on_the_results": {"notes": ["VASP then ran DD-RSH-CAM on four of the defect's structures and on the perfect cell, with the atoms held. Those are the states that were stable in r²SCAN or might become so, and the hybrid hasn't tested any other charge. The valence-band top is the perfect cell's highest level, moved by r²SCAN's step from its k-point to the true top, and the gap of 0.8 eV is DD-RSH-CAM's by our DFT code. These values leave out spin–orbit coupling, which narrows the ground state's gap by 0.02 eV. DD-RSH-CAM's share of exact exchange falls from 100% at short range to 5% at long range, which is the inverse of the crystal's electronic permittivity, and is half way between at 0.4 Å. Where a band edge is made of d levels whose shell isn't full, DD-RSH-CAM's gap can be far too wide: by 1 to 3 eV in the monoxides from MnO to NiO (Liu et al., 2020, J. Phys.: Condens. Matter 32, 015502). In our tests it is 0.7 eV too wide in TiO₂, whose shell is empty, and in LiCoO₂, whose cobalt has no moment, it is 6.5 eV where HSE06 gives 4.2.", "Its levels in DD-RSH-CAM aren't settled, since not every run finished soundly.", "Counting from the valence-band top, the study from r²SCAN's energies, in HSE06's gap of 1.1 eV, has (0/−2) at 0.58 eV. That puts (0/−2) 0.51 eV below HSE06's conduction-band bottom.", "These further numbers aren't settled. DD-RSH-CAM has only a state at a charge of +1, and so no level.", "The remaining notes are on the crystal's structure and ground state.", "In r²SCAN, a gap as narrow as this crystal's is often half the real one, or less."]}, "run_times": {"this_property": ["Our DFT code, r²SCAN DFPT permittivity and Born charges with their ground state (6 atoms, 200 k-points, further k-points of its own for the field's response): 18 s on 16 vCPUs (AMD EPYC).", "Our DFT code, RPA@r²SCAN dielectric matrix at one q-point with its ground state (6 atoms, 4 k-points, 1,141 empty bands, 150 eV screening cutoff): 9 s on 16 vCPUs (AMD EPYC).", "Our DFT code, DD-RSH-CAM single point, 2 runs (6 atoms, 175 k-points): 34 to 50 s each on 16 vCPUs.", "Our DFT code, DD-RSH-CAM's screened stand-in single point with band energies (6 atoms, 175 k-points, bands at 8 k-points): 3.0 min on 16 vCPUs (AMD EPYC).", "Our DFT code, r²SCAN single point (6 atoms, 72 k-points): 6 s on 4 vCPUs (AMD EPYC).", "Our DFT code, HSE06 single point with band energies (6 atoms, 175 k-points, bands at 8 k-points): 2.1 min on 16 vCPUs (AMD EPYC).", "Our DFT code, r²SCAN single point with band energies (6 atoms, 180 k-points, bands at 4 k-points): 8 s on 4 vCPUs (AMD EPYC).", "Our DFT code, r²SCAN DFPT Γ-point phonons, permittivity and Born charges with their ground state (6 atoms, 200 k-points, further k-points of its own for the field's response): 41 s on 16 vCPUs (AMD EPYC).", "pydefect, finite-size charge corrections, 23 runs: 2 to 3 s each on 4 vCPUs, summing to 52 s.", "Its runs, timed or not, include those on the perfect crystal, and the semilocal search for the defect's structures."]}}